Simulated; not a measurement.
{"title": "HF splitting its H–F bond over ZnF₂ and O, with a second HF as the proton's relay, on fluorinated wurtzite ZnO(0001), with 5.6 bridging F per nm²", "sort": "a cation's further halogenation", "process": "chemical etching, by neutral molecules or atoms in a vacuum, with no ions, light or solvent", "equation": "*ZnF₂ + *O + HF(g) + HF(g) → *ZnF₂–F + *O–H + HF(g), where F109 is shared with Zn97 and Zn100", "notation": "A star marks an atom that is bound to the rest of the solid, a dot a dangling bond, and (g) one molecule or atom in the gas. A cation is written with every halogen that touches it, shared ones included, and without its other anions, so that isn't its valence.", "surface": "fluorinated wurtzite ZnO(0001), with 5.6 bridging F per nm².", "molecules": ["HF, hydrogen fluoride"], "series": [{"series": "A molecule parts over two of the surface's atoms (the etchant: HF; the surface: fluorinated wurtzite ZnO(0001), with 5.6 bridging F per nm²; the site: 1; the cation's halogens: F₂; the atoms to which its halves are drawn: Zn and O)", "what_changes": "the proton's relay", "here": "HF"}, {"series": "A molecule parts over two of the surface's atoms (the etchant: HF; the proton's relay: HF; the cation's halogens: F₂; the atoms to which its halves are drawn: a cation and O)", "what_changes": "the surface and its site", "here": "fluorinated wurtzite ZnO(0001), with 5.6 bridging F per nm²; site 1, Zn and O"}], "method": {"slab": "The slab was cut from the bulk crystal, with 4 bilayers, of which the lowest 2 are held. It has one F for every two top Zn, at places that were sought with the learned potential PET-MAD and ranked in r²SCAN+rVV10. Its back has H on half of the O, which fills its bands. For this record DFT relaxed all but the 54 held atoms of the slab's 108 (Zn₄₈H₆O₄₈F₆), in a periodic cell of 11.17 by 11.17 Å at 120° (1.08 nm²) that is 27.5 Å high. The cell's sides and the held atoms' places were set beforehand, with our DFT code, another plane-wave PAW code.", "dft": "Plane-wave PAW DFT in VASP 6.6.1, with a cutoff of 500 eV, the Γ point alone, Gaussian smearing of 0.01 eV and a dipole correction. Each gas is one molecule in a box, at the same cutoff. The PAW datasets are VASP's F_GW_new, H_GW, O_GW_new and Zn_GW, whose projectors are applied in real space on slabs. Structures were converged on r²SCAN+rVV10's own forces, to 0.03 eV/Å unless a doubt says otherwise, by our optimiser, in which a learned potential only chooses the next point. A few later relaxations took BFGS steps instead. Each energy is then a single point from a fresh start, with its total moment held at a whole number. Where a closed shell on a slab had orbitals that polarise easily, or a narrow gap, a start with opposed moments was tried too, and a triplet if that won, if the gap was narrow or, in r²SCAN+rVV10, if one atom had filled and empty levels close together. A molecule with a small gap was tried at other total moments. Other methods began from r²SCAN+rVV10's moments, and on a slab kept an open shell's total. The lowest state is given, and that search can miss a lower one. The values in HSE06-D3(BJ), rev-vdW-DF2 and RPBE are such single points on r²SCAN+rVV10's structures, and not those methods' own minima or saddles. RPBE has no dispersion term, so can put a state that dispersion binds, as it does a large adsorbed molecule, far too high. Short launches in RPBE start each run, seed its spins, and print the charges of r²SCAN+rVV10's orbitals, which they then hold still. Their energies and forces, of which VASP can warn, aren't used. HSE06's exact exchange is on VASP's coarser grid (PRECFOCK = Fast), which by an estimate puts about 1% of such cases off by 0.02 to 0.05 eV, or over 10% of a small value.", "search": "Paths were searched with the potential PET-MAD (PET-MAD-S 1.6, learned from r²SCAN without spin), with D3(BJ) added. From 3 choices of reacting atoms it relaxed 317 poses with the bonds half made, tried to climb from 37 of them to saddles, and drove the bonds from 30 other starts, and found 3 paths, repeats included. 3 of the lowest paths were then tried in DFT. The record gives one that runs downhill from the gas if there is one, and otherwise the lowest, preferring those without side reactions. Each saddle has a negative curvature in DFT, and was followed down on both sides. A lower path, or another reaction altogether, may exist. Any barrier between the gas and the path's start wasn't searched for in DFT. Beside those counts, a second search from 30 new starts, with another learned potential, offered DFT no further path. The lowest product was also sought by a second search, from new starts. DFT also relaxed an adsorbed form that an earlier search had met on this surface, for this step or another. That gave the adsorbed complex.", "zero_point_terms": "They are harmonic, from the vibrations of 13 atoms at and around the reacting bonds, with all the others held. DFT's are from central differences of 0.03 Å, which soften the turning of an X–H, so that a free H₂'s or HF's reads up to about 200i cm⁻¹. "}, "known_errors": ["This sort of step hasn't been checked against measurements. Where 17 saddles from the same search were set against experiments, mostly for small molecules on silicon and metals, r²SCAN+rVV10's energy from the gas was off by 0.38 eV on average (70% of their mean size), and too low in 16. These checks, and any counts of repeated searches, are from calculations in our DFT code, another code. The quickest 26 of 28 steps that were searched afresh in both codes had the same sort of outcome, though in one a search found only a part of the path. Their r²SCAN+rVV10 barriers and other energies differed by a mean 0.018 eV (under 2%), and by at most 0.05 eV but for two reaction energies (0.13 and 0.28 eV), whose searches probably found different products. The other 2 weren't compared.", "In a random 44 steps with a whole barrier, a harder search from another seed moved that by a mean 0.04 eV (3%), and lowered no highest saddle by over 0.05 eV, but in two it found only a barrier 0.3 or 0.5 eV (5 or 48%) higher. Of eight with a partial or stray path, it lowered one by 1.05 eV (75% of those barriers' mean). Of 11 with no barrier, it gave a saddle in one. ", "Energies are electronic ones, extrapolated to no smearing, with no zero-point, thermal or entropy terms and no spin–orbit coupling. They hold for this slab and coverage, and the slab's size wasn't varied for this case."], "doubts": ["The slab is undoped, so the field of the crystal's spontaneous polarisation isn't screened by carriers.", "Some of these results are doubtful; see the notes after them."], "reacting_bonds": {"mechanism_searched": "The molecule's F goes to Zn. Its H goes to O. The proton goes by way of a second HF, which takes it and gives up one of its own.", "site_and_mechanism": "over two bonded atoms", "bonds_to_form": ["Zn91–F109", "F111–H110", "O82–H112"], "bonds_to_break": ["F109–H110", "F111–H112"], "bonds_free_to_break_or_stay": ["Zn91–O82"]}, "outcome": "Two saddles were found on the path. The step's largest rise is from the adsorbed complex to the products apart. The reacting atom loses a halogen on the way, so the path doesn't end in the named product. In the adsorbed complex H112 is shared between the acid's own F111 and the surface's F108, at 1.15 and 1.13 Å, and F111 is also bonded to Zn101. That counts as adsorption, by a strong hydrogen bond.", "values": [{"quantity": "barrier, for a later part of the step, on a path to another product", "definition": "The energy of saddle 2 less that of the adsorbed complex. It's the path's largest rise from a minimum to a later saddle. The path itself starts 0.21 eV above the latter, and no barrier between those two was calculated.", "eV": {"r²SCAN+rVV10": 0.48, "HSE06-D3(BJ)": 0.7, "rev-vdW-DF2": 0.72, "RPBE": 0.83}, "agreement": "The slab's 3 methods with dispersion span 0.24 eV, or 50% of r²SCAN+rVV10's value.", "zero_point_term_to_add_eV": {"r²SCAN+rVV10": 0.06}}, {"quantity": "saddle's energy from the gas, for a later part of the step, on a path to another product", "definition": "The energy of saddle 2 less that of the reactants apart. It's negative where the saddle lies below the gas's level.", "eV": {"r²SCAN+rVV10": -1.61, "HSE06-D3(BJ)": -1.28, "rev-vdW-DF2": -1.13, "RPBE": -0.39}, "agreement": "The slab's 3 methods with dispersion agree on the sign, and span 0.48 eV, or 30% of r²SCAN+rVV10's value. RPBE, without dispersion, has the same sign as r²SCAN+rVV10.", "zero_point_term_to_add_eV": {"r²SCAN+rVV10": 0.16}}, {"quantity": "reverse barrier, for a part of the step, with further reactions", "definition": "The energy of saddle 2 less that of the path's end. It's the largest such rise on the way back from the path's end. It isn't that of the equation as written, since other bonds have changed too (in the path's end, Zn91–F105 parted).", "eV": {"r²SCAN+rVV10": 0.24, "HSE06-D3(BJ)": 0.26, "rev-vdW-DF2": 0.24, "RPBE": 0.21}, "agreement": "The slab's 3 methods with dispersion span 0.02 eV, or 8% of r²SCAN+rVV10's value.", "zero_point_term_to_add_eV": {"r²SCAN+rVV10": -0.02}}, {"quantity": "largest rise, with further reactions", "definition": "Each method's own largest rise from one state to a later one, between the reactants and the products, among the states that it calculated. In r²SCAN+rVV10 it's from the adsorbed complex to the products apart. It isn't that of the equation as written, since other bonds have changed too (in the surface after the step, Zn91–F105 parted).", "eV": {"r²SCAN+rVV10": 1.21, "HSE06-D3(BJ)": 1.25, "rev-vdW-DF2": 1.27, "RPBE": 1.02}, "agreement": "The slab's 3 methods with dispersion span 0.06 eV, or 5% of r²SCAN+rVV10's value.", "zero_point_term_to_add_eV": {"r²SCAN+rVV10": 0.02}}, {"quantity": "adsorption energy", "definition": "The energy of the adsorbed complex less that of the reactants apart. It's negative where the gas binds, before it reacts. Only places near the reacting sites were searched.", "eV": {"r²SCAN+rVV10": -2.08, "HSE06-D3(BJ)": -1.98, "rev-vdW-DF2": -1.85, "RPBE": -1.21}, "agreement": "The slab's 3 methods with dispersion agree on the sign, and span 0.23 eV, or 11% of r²SCAN+rVV10's value. RPBE, without dispersion, has the same sign as r²SCAN+rVV10.", "zero_point_term_to_add_eV": {"r²SCAN+rVV10": 0.1}}, {"quantity": "reaction energy, with further reactions", "definition": "The energy of the products apart less that of the reactants apart. It's negative where the step releases energy. The surface after was relaxed from this path's end, and may not be in its lowest form. It isn't that of the equation as written, since other bonds have changed too (in the surface after the step, Zn91–F105 parted).", "eV": {"r²SCAN+rVV10": -0.88, "HSE06-D3(BJ)": -0.73, "rev-vdW-DF2": -0.58, "RPBE": -0.19}, "agreement": "The slab's 3 methods with dispersion agree on the sign, and span 0.30 eV, or 34% of r²SCAN+rVV10's value. RPBE, without dispersion, has the same sign as r²SCAN+rVV10.", "zero_point_term_to_add_eV": {"r²SCAN+rVV10": 0.11}}, {"quantity": "reaction energy to the lowest product found"}, {"quantity": "reaction energy before anything leaves, with further reactions", "definition": "The energy of the path's end less that of the reactants apart. It isn't that of the equation as written, since other bonds have changed too (in the path's end, Zn91–F105 parted).", "eV": {"r²SCAN+rVV10": -1.85, "HSE06-D3(BJ)": -1.53, "rev-vdW-DF2": -1.37, "RPBE": -0.6}, "agreement": "The slab's 3 methods with dispersion agree on the sign, and span 0.48 eV, or 26% of r²SCAN+rVV10's value. RPBE, without dispersion, has the same sign as r²SCAN+rVV10.", "zero_point_term_to_add_eV": {"r²SCAN+rVV10": 0.18}}, {"quantity": "desorption energy of what leaves, with further reactions", "definition": "The energy of the products apart less that of the path's end. It includes the surface's relaxation afterwards, and no barrier to it was searched for. It isn't that of the equation as written, since other bonds have changed too (in the surface after the step, Zn91–F105 parted; in the path's end, Zn91–F105 parted).", "eV": {"r²SCAN+rVV10": 0.97, "HSE06-D3(BJ)": 0.8, "rev-vdW-DF2": 0.79, "RPBE": 0.4}, "agreement": "The slab's 3 methods with dispersion agree on the sign, and span 0.18 eV, or 19% of r²SCAN+rVV10's value. RPBE, without dispersion, has the same sign as r²SCAN+rVV10.", "zero_point_term_to_add_eV": {"r²SCAN+rVV10": -0.07}}], "notes": ["The first search's path had its top at -1.19 eV from the reactants apart in r²SCAN+rVV10, and a saddle at which none of the step's bonds was clearly changing. So the search was repeated from another seed. This record gives the second path. The first's reaction energy is -0.64 eV.", "No rate is given, since the barrier or the vibrations that were calculated don't support one."], "states": {"about": "All of these are r²SCAN+rVV10's, unless a key names another method. An atom's number is its place in the cell, and a bonded neighbour is any atom within about 1.3 times the sum of the covalent radii, which at a saddle can be a mere contact. Energies count from the surface before the step, with any arriving gas far away. An imaginary wavenumber is from DFT's curvature along a direction that the optimiser's model gave, so its size is roughly a lower limit. Stiff vibrations are the harmonic ones above 1300 cm⁻¹, of the atoms around the reacting bonds alone. A slab's gap and edges are those of the whole thin slab at its k-points, surface states and underside included, so they aren't the material's own. Where a molecule has no bound empty level, its LUMO is a state of its box. The dipole is the whole cell's, and is positive where its positive end is on top. Bader's charges are from VASP's smooth valence density, in basins that critic2 found, and in tests lay up to 0.23 e from those of our DFT code (about 6% of Si's, and 10% of H's). ", "in_order": [{"state": "the surface before the step", "is": "a minimum", "lengths_Å": {"Zn91–O82": 2.04}, "bonded_neighbours_Å": {"O82": "Zn100 1.94, Zn70 2.01, Zn94 2.04, Zn91 2.04", "Zn91": "O87 1.98, O82 2.04, O79 2.04, F105 2.18, F108 2.19"}, "bader_charges_e": {"O82": -1.24, "Zn91": 1.36}, "gap_eV": {"r²SCAN+rVV10": 1.59, "HSE06-D3(BJ)": 2.91}, "band_edges_from_the_vacuum_eV": {"r²SCAN+rVV10": {"highest_filled": -6.81, "lowest_empty": -5.22}, "HSE06-D3(BJ)": {"highest_filled": -7.64, "lowest_empty": -4.73}}, "dipole_e_Å": -1.21}, {"state": "the first arriving gas", "is": "a molecule of HF", "lengths_Å": {"F109–H110": 0.92}, "stiff_vibrations_per_cm": [4055], "bonded_neighbours_Å": {"F109": "H110 0.92", "H110": "F109 0.92"}, "bader_charges_e": {"F109": -0.77, "H110": 0.77}, "homo_lumo_gap_eV": {"r²SCAN+rVV10": 9.72, "HSE06-D3(BJ)": 10.73}}, {"state": "the second arriving gas", "is": "a molecule of HF", "lengths_Å": {"F111–H112": 0.92}, "stiff_vibrations_per_cm": [4055], "bonded_neighbours_Å": {"F111": "H112 0.92", "H112": "F111 0.92"}, "bader_charges_e": {"F111": -0.77, "H112": 0.77}, "homo_lumo_gap_eV": {"r²SCAN+rVV10": 9.72, "HSE06-D3(BJ)": 10.73}}, {"state": "the adsorbed complex", "is": "a minimum off the path, the lowest that was found with the gas whole or only sharing its H, which may lie at another site", "energy_eV": -2.08, "lengths_Å": {"F111–H110": 3.18, "F109–H110": 1.15, "F111–H112": 1.15, "F111–Zn101": 1.96, "F109–Zn91": 1.97}, "stiff_vibrations_per_cm": [1318, 1329, 1463, 1541], "bonded_neighbours_Å": {"Zn91": "O79 1.96, O87 1.98, O82 2.02, F109 1.97", "Zn101": "O83 1.94, O89 1.95, O87 1.96, F111 1.96", "F109": "H110 1.15, Zn91 1.97", "H110": "F105 1.14, F109 1.15", "F111": "H112 1.15, Zn101 1.96", "H112": "F108 1.13, F111 1.15"}, "bader_charges_e": {"Zn91": 1.33, "Zn101": 1.3, "F109": -0.76, "H110": 0.75, "F111": -0.76, "H112": 0.75, "sum over the atoms from the gas": -0.03}, "gap_eV": {"r²SCAN+rVV10": 1.62, "HSE06-D3(BJ)": 2.94}, "dipole_e_Å": -1.59, "other_bonds_since_the_reactants": "Zn101–F111, F105–H110 and F108–H112 formed, and Zn91–F105, Zn91–F108, Zn94–F105 and Zn101–F108 parted"}, {"state": "the path's start", "is": "a minimum", "energy_eV": -1.88, "lengths_Å": {"Zn91–F109": 2.15, "F111–H110": 1.45, "O82–H112": 0.97, "F109–H110": 0.99, "F111–H112": 2.42, "Zn91–O82": 2.12}, "other_bonds_since_the_reactants": "Zn94–F111 and Zn100–F111 formed, and O82–Zn94 parted"}, {"state": "saddle 1", "is": "a saddle", "energy_eV": -1.74, "lengths_Å": {"Zn91–F109": 2.02, "F111–H110": 1.08, "O82–H112": 0.97, "F109–H110": 1.23, "F111–H112": 2.53, "Zn91–O82": 2.17}, "angles_deg": {"H110–F109–Zn91": 110, "O82–Zn91–F109": 84, "F109–H110–F111": 164, "H112–F111–H110": 78, "F111–H112–O82": 94, "Zn91–O82–H112": 80}, "stiff_vibrations_per_cm": [1728, 3594], "bonded_neighbours_Å": {"O82": "H112 0.97, Zn70 1.96, Zn100 2.07, Zn91 2.17", "Zn91": "O79 1.99, O87 2.00, O82 2.17, F109 2.02, F108 2.09", "F109": "H110 1.23, Zn91 2.02", "H110": "F111 1.08, F109 1.23", "F111": "H110 1.08, Zn100 2.03", "H112": "O82 0.97"}, "bader_charges_e": {"O82": -1.29, "Zn91": 1.39, "F109": -0.77, "H110": 0.75, "F111": -0.77, "H112": 0.62}, "gap_eV": {"r²SCAN+rVV10": 1.64, "HSE06-D3(BJ)": 2.96}, "dipole_e_Å": -1.4, "other_bonds_since_the_reactants": "Zn100–F111 formed, and O82–Zn94 parted"}, {"state": "intermediate 1", "is": "a minimum", "energy_eV": -1.75, "lengths_Å": {"Zn91–F109": 2.06, "F111–H110": 1.03, "O82–H112": 0.98, "F109–H110": 1.31, "F111–H112": 2.6, "Zn91–O82": 2.16}, "other_bonds_since_the_reactants": "Zn97–F109 and Zn100–F111 formed, and O82–Zn94 and Zn91–F105 parted"}, {"state": "saddle 2", "is": "a saddle", "energy_eV": -1.61, "lengths_Å": {"Zn91–F109": 2.05, "F111–H110": 0.95, "O82–H112": 0.97, "F109–H110": 1.96, "F111–H112": 2.71, "Zn91–O82": 2.16}, "angles_deg": {"H110–F109–Zn91": 99, "O82–Zn91–F109": 77, "F109–H110–F111": 126, "H112–F111–H110": 69, "F111–H112–O82": 99, "Zn91–O82–H112": 81}, "imaginary_wavenumber_per_cm": 240, "stiff_vibrations_per_cm": [3595, 3618], "bonded_neighbours_Å": {"O82": "H112 0.97, Zn70 1.94, Zn100 2.05, Zn91 2.16", "Zn91": "O79 2.00, O87 2.03, O82 2.16, F109 2.05, F108 2.10", "F109": "Zn91 2.05, Zn97 2.24, Zn100 2.25", "H110": "F111 0.95", "F111": "H110 0.95, Zn100 2.26", "H112": "O82 0.97"}, "bader_charges_e": {"O82": -1.29, "Zn91": 1.4, "F109": -0.78, "H110": 0.8, "F111": -0.8, "H112": 0.62}, "gap_eV": {"r²SCAN+rVV10": 1.63, "HSE06-D3(BJ)": 2.95}, "dipole_e_Å": -1.28, "other_bonds_since_the_reactants": "Zn97–F109, Zn100–F109 and Zn100–F111 formed, and O82–Zn94 and Zn99–F105 parted"}, {"state": "the path's end", "is": "a minimum", "energy_eV": -1.85, "lengths_Å": {"Zn91–F109": 2.05, "F111–H110": 1.02, "O82–H112": 0.97, "F109–H110": 2.83, "F111–H112": 2.76, "Zn91–O82": 2.1}, "stiff_vibrations_per_cm": [2333, 3701], "bonded_neighbours_Å": {"O82": "H112 0.97, Zn70 1.96, Zn91 2.10, Zn100 2.10", "Zn91": "O79 1.98, O87 2.05, O82 2.10, F109 2.05, F108 2.09", "F109": "Zn91 2.05, Zn97 2.09, Zn100 2.20", "H110": "F111 1.02", "F111": "H110 1.02, Zn100 2.13", "H112": "O82 0.97"}, "bader_charges_e": {"O82": -1.27, "Zn91": 1.39, "F109": -0.76, "H110": 0.76, "F111": -0.79, "H112": 0.61}, "gap_eV": {"r²SCAN+rVV10": 1.61, "HSE06-D3(BJ)": 2.93}, "dipole_e_Å": -1.44, "other_bonds_since_the_reactants": "Zn97–F109, Zn100–F109 and Zn100–F111 formed, and O82–Zn94, Zn91–F105, Zn92–F106 and Zn99–F105 parted"}, {"state": "the surface after the step", "is": "a minimum", "lengths_Å": {"Zn91–F109": 2.08, "O82–H112": 0.98, "Zn91–O82": 2.13}, "stiff_vibrations_per_cm": [3353], "bonded_neighbours_Å": {"O82": "H112 0.98, Zn70 1.94, Zn100 2.01, Zn91 2.13", "Zn91": "O79 1.99, O87 2.05, O82 2.13, F109 2.08, F108 2.10", "F109": "Zn91 2.08, Zn97 2.09, Zn100 2.16", "H112": "O82 0.98"}, "bader_charges_e": {"O82": -1.31, "Zn91": 1.4, "F109": -0.76, "H112": 0.66}, "gap_eV": {"r²SCAN+rVV10": 1.62, "HSE06-D3(BJ)": 2.94}, "band_edges_from_the_vacuum_eV": {"r²SCAN+rVV10": {"highest_filled": -7.13, "lowest_empty": -5.51}, "HSE06-D3(BJ)": {"highest_filled": -8.0, "lowest_empty": -5.06}}, "dipole_e_Å": -1.39, "other_bonds_since_the_reactants": "Zn97–F109 and Zn100–F109 formed, and O82–Zn94, Zn91–F105, Zn92–F106 and Zn99–F105 parted"}, {"state": "the leaving gas", "is": "a molecule of HF", "lengths_Å": {"F111–H110": 0.92}, "stiff_vibrations_per_cm": [4055], "bonded_neighbours_Å": {"H110": "F111 0.92", "F111": "H110 0.92"}, "bader_charges_e": {"H110": 0.76, "F111": -0.76}, "homo_lumo_gap_eV": {"r²SCAN+rVV10": 9.71, "HSE06-D3(BJ)": 10.73}}]}, "structures": {"about": "Positions in Å of the reacting groups and the atoms that hold them, with the vacuum along +z. The minima and saddles are r²SCAN+rVV10's. The slab is periodic in its plane, so two bonded atoms may be printed a cell apart.", "the path's start": "Zn70 1.80 3.12 12.70; O79 1.80 -0.18 14.98; O82 1.78 2.85 14.66; O87 -1.00 1.61 14.71; Zn91 0.71 1.34 15.70; Zn94 0.60 5.18 16.07; Zn97 3.70 0.02 15.36; Zn100 3.65 3.28 15.47; F108 -0.35 -0.12 16.70; F109 2.01 1.96 17.29; H110 2.03 2.96 17.27; F111 2.33 4.30 16.82; H112 1.10 3.50 14.89", "saddle 1": "Zn70 1.78 3.16 12.80; O79 1.82 -0.28 14.91; O82 1.89 2.87 14.74; O87 -0.92 1.60 14.74; Zn91 0.80 1.24 15.70; Zn94 0.47 5.30 15.87; Zn97 3.68 0.06 15.45; Zn100 3.78 3.20 15.51; F108 -0.34 -0.18 16.70; F109 2.24 1.40 17.10; H110 2.49 2.58 17.32; F111 2.82 3.61 17.24; H112 1.26 3.38 15.27", "saddle 2": "Zn70 1.79 3.17 12.75; O79 1.82 -0.28 14.89; O82 1.88 2.94 14.68; O87 -0.88 1.64 14.76; Zn91 0.90 1.30 15.68; Zn94 0.46 5.33 15.93; Zn97 3.68 0.07 15.50; Zn100 3.73 3.08 15.54; F108 -0.26 -0.12 16.69; F109 2.62 1.57 16.78; H110 2.27 3.37 17.49; F111 2.79 4.14 17.30; H112 1.24 3.45 15.19", "the path's end": "Zn70 1.80 3.17 12.80; O79 1.83 -0.34 14.84; O82 1.82 2.94 14.74; O87 -0.85 1.66 14.79; Zn91 0.96 1.25 15.64; Zn94 0.38 5.53 15.95; Zn97 3.70 0.04 15.51; Zn100 3.71 3.06 15.66; F108 -0.22 -0.13 16.67; F109 2.70 1.42 16.72; H110 1.98 4.10 17.24; F111 2.96 4.36 17.17; H112 1.22 3.55 15.19"}, "notes_on_the_results": {"doubts": ["At the path's start F111–H112 parted already. No saddle was located for that, and one may lie higher.", "By the path's end, Zn91–F105 parted too. The equation doesn't show that, and the energies include it.", "By the surface after the step, Zn92–F106 parted too. The equation doesn't show that, and the energies include it."]}, "run_times": ["search for the step's paths with the learned potential PET-MAD and D3(BJ), 2 runs (112 atoms): 6,054 to 9,676 s each on 16 vCPUs (AMD EPYC, Intel Xeon).", "starts for a second search with the learned potential PET-MAD and D3(BJ), 2 runs (112 atoms): 285 to 297 s each on 8 vCPUs (AMD EPYC).", "searches for saddles and their ends with a learned potential, and not DFT, 2 runs (112 atoms): 108 to 130 s each on one shared H100.", "r²SCAN+rVV10 relaxation in VASP, with the learned potential PET-MAD choosing the steps, 13 runs (108 to 112 atoms): 555 to 6,511 s each on 32 vCPUs (AMD EPYC, Intel Xeon).", "r²SCAN+rVV10 single point in VASP, after a rough start in RPBE, 24 runs (108 to 112 atoms): 523 to 1,563 s each on 32 vCPUs (AMD EPYC, Intel Xeon).", "r²SCAN+rVV10 relaxation of a molecule in VASP, with the learned potential PET-MAD choosing the steps, 3 runs (2 atoms): 92 to 119 s each on 8 vCPUs (AMD EPYC).", "r²SCAN+rVV10 single point of a molecule in VASP, after a rough start in RPBE, 3 runs (2 atoms): 94 to 103 s each on 8 vCPUs (AMD EPYC).", "r²SCAN+rVV10 search for saddles and their ends in VASP, with the learned potential PET-MAD choosing the steps, 2 runs (112 atoms): 13,772 to 23,810 s each on 32 vCPUs (AMD EPYC).", "r²SCAN+rVV10 relaxation in VASP, by BFGS steps (108 atoms): 6,096 s on 32 vCPUs (AMD EPYC).", "search for the lowest product with the learned potential PET-MAD and D3(BJ), 2 runs (110 to 112 atoms): 164 to 436 s each on 16 vCPUs (AMD EPYC, Intel Xeon).", "first guesses at the step's saddles with the learned potential PET-MAD and D3(BJ) (110 atoms): 226 s on 16 vCPUs (AMD EPYC).", "relaxations with a learned potential, and not DFT (110 atoms): 28 s on one shared H100.", "checks of the proposed structures with the learned potential PET-MAD and D3(BJ) (110 atoms): 16 s on 8 vCPUs (AMD EPYC).", "rev-vdW-DF2 single point in VASP, after a rough start in RPBE, 11 runs (108 to 112 atoms): 532 to 993 s each on 16 vCPUs (AMD EPYC, Intel Xeon).", "RPBE single point in VASP, after a rough start in RPBE, 11 runs (108 to 112 atoms): 543 to 919 s each on 16 vCPUs (AMD EPYC, Intel Xeon).", "HSE06-D3(BJ) single point in VASP, after a rough start in RPBE, 11 runs (108 to 112 atoms): 937 to 2,560 s each on 32 vCPUs (AMD EPYC, Intel Xeon).", "rev-vdW-DF2 single point of a molecule in VASP, after a rough start in RPBE, 3 runs (2 atoms): 23 to 34 s each on 8 vCPUs (AMD EPYC).", "RPBE single point of a molecule in VASP, after a rough start in RPBE, 3 runs (2 atoms): 12 to 20 s each on 8 vCPUs (AMD EPYC).", "HSE06-D3(BJ) single point of a molecule in VASP, after a rough start in RPBE, 3 runs (2 atoms): 22 to 30 s each on 8 vCPUs (AMD EPYC).", "r²SCAN+rVV10 force constants by finite differences in VASP, 12 runs (108 to 112 atoms): 7,799 to 39,933 s each on 32 vCPUs (AMD EPYC, Intel Xeon).", "r²SCAN+rVV10 force constants by finite differences in VASP, 3 runs (2 atoms): 187 to 263 s each on 8 vCPUs (AMD EPYC)."]}